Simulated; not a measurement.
{"formula": "Ag3SbSe4", "space_group": "Pmn2_1", "property": "self-trapping of a carrier as a small polaron", "of": {"carrier": "hole"}, "method": {"name": "r²SCAN+rVV10 supercell at one k-point, searched from several distortions in PBEsol, with the carrier's self-interaction avoided by taking its energy from an orbital of the distorted, neutral cell and its forces from a run with a twentieth of it", "program": "VASP 6.6.1, with our DFT code for the permittivities", "known_error": "In 34 cases in oxides and halides, of which only three were free holes, it agreed with measurement on whether a carrier traps itself."}, "notes": ["A starting distortion around a single atom was calculated for Se and Ag, and for no other element. A lower state may have been missed, since the starting structures covered two of the three sites of Se.", "Only a few of the crystal's bonds and sites were distorted, so a trap elsewhere isn't ruled out.", "The values leave out spin–orbit coupling.", "The remaining notes are on the crystal's structure and ground state.", "r²SCAN+rVV10 puts Cu's and Ag's filled d levels too high, so such a compound's gap is typically 0.6 to 1.1 eV too narrow, and can close."], "caution": "The crystal's structure or ground state is in some doubt; see the notes after the results.", "structure": {"cell": {"a": 8.137, "b": 7.531, "c": 6.805}, "sites": [["Ag", "2a", 0, 0.1641, 0], ["Ag", "4b", 0.203, 0.2804, 0.3669], ["Sb", "2a", 0, 0.8039, 0.3981], ["Se", "2a", 0, 0.0964, 0.5783], ["Se", "2a", 0, 0.8192, 0.0285], ["Se", "4b", 0.2454, 0.6238, 0.5025]], "relaxed_in": "r²SCAN+rVV10", "starting_structure": "a guess, made by putting other elements into another crystal's structure, and relaxing or resizing it with learned potentials"}, "values": {"trapping_energy_eV": 0.0}, "ground_state": {"method": "r²SCAN+rVV10", "program": "our DFT code", "energy_above_hull_meV_per_atom": 46, "magnetic_order": "none"}, "notes_on_the_results": {"notes": ["The supercell has 48 atoms, and its images lie 10.2 Å apart. In that cell, at one mean-value k-point, away from Γ, VASP relaxed six starting distortions with PBEsol, in which none bound the hole, and then the likeliest of them with r²SCAN+rVV10. In r²SCAN+rVV10, at that k-point, the undistorted cell's highest filled orbital is 57% on Se and 42% on Ag, counting only what lies within spheres about the atoms.", "No self-trapped hole was found. From the likeliest starting structure it spread too far to count as localised in both functionals, even when the forces that it exerts on the atoms were artificially increased. So the trapping energy is given as 0. A large polaron, wider than the cell, isn't ruled out.", "The remaining notes are on the crystal's structure and ground state.", "The crystal's relaxation moved far from the starting structure.", "The ground state's band edges weren't searched for again with spin–orbit coupling, so its gap with that may be too wide."]}, "run_times": {"this_property": ["Our DFT code, r²SCAN single point, 2 runs (16 atoms): 21 s (24 k-points) and 41 s (96 k-points) on 4 vCPUs (AMD EPYC).", "Our DFT code, r²SCAN single point with band energies (16 atoms, 54 k-points, bands at 63 k-points): 28 s on 16 vCPUs (AMD EPYC).", "Our DFT code, r²SCAN single point with band energies, 2 runs (16 atoms, 54 k-points): 34 s (bands at 9 k-points) and 35 s (bands at 7 k-points) on 4 vCPUs (AMD EPYC).", "Our DFT code, r²SCAN DFPT permittivity and Born charges with their ground state (16 atoms, 24 k-points): 6.6 min on 16 vCPUs (AMD EPYC).", "Our DFT code, r²SCAN DFPT Γ-point phonons with their ground state (16 atoms, 24 k-points): 52 min on 16 vCPUs (AMD EPYC)."]}}